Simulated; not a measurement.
{"formula": "SrAlGe", "space_group": "P-6m2", "property": "thermal expansion", "method": {"name": "the quasi-harmonic approximation to first order (Grüneisen's relation), by finite displacements in r²SCAN", "program": "The DFT code for the forces and stresses, with our own scripts for the phonons and their sums", "known_error": "In our test of r²SCAN on 24 metals, mostly elements, which left out unsettled results, the mean coefficient near 300 K was typically 10% from the measured one, and nine in ten were within 27%."}, "notes": ["Wavevectors q are in the reciprocal axes of the conventional cell."], "caution": "Some of these results are doubtful; see the notes after them.", "values": {"mean_linear_expansion_at_300_K_1e-6_per_K": null}, "structure": {"cell": {"a": 4.298, "c": 4.772}, "sites": [["Sr", "1a", 0, 0, 0], ["Al", "1d", "1/3", "2/3", 0.5], ["Ge", "1f", "2/3", "1/3", 0.5]], "relaxed_in": "r²SCAN", "starting_structure": "a calculated one from the Materials Project"}, "ground_state": {"method": "r²SCAN", "program": "dft", "energy_above_hull_meV_per_atom": 0, "magnetic_order": "none"}, "notes_on_the_results": {"notes": ["The expansion isn't settled, since at the wavevectors that were sampled some modes change so steeply with strain that by 300 K the terms which this first-order theory leaves out are large. The mode most at fault lies at 12 cm⁻¹, with 54% of its kinetic energy on Ge, and has a Grüneisen parameter of 80.4. Taken at face value it gives a mean linear coefficient of 134 × 10⁻⁶/K. The numbers that follow may be far off, and aren't counted as results. The phonons are frozen waves at 2 special wavevectors, in supercells of up to 12 atoms, with the crystal pulled and pushed by up to 0.8%. The wavevectors were chosen from the lattice alone, since none of the learned potentials could guide the choice.", "At 300 K the mean linear coefficient is 134 × 10⁻⁶/K: −140 across c and 684 along c. The mean coefficient is 130 at 100 K and 133 at 200 K. By 400 K its length along an axis has changed by over 1.7%, beyond which this first-order theory isn't trusted. At face value, and if the crystal stays solid, it gives 135 at 400 K, 135 at 500 K, 135 at 700 K, 135 at 1000 K, 136 at 1300 K and an average of 135 from 300 to 1000 K, which isn't counted as a result. The modes and the stiffness are kept as at 0 K, so above 300 K a real crystal's coefficient usually rises further than these do.", "At 300 K the coefficient is the mean Grüneisen parameter, 12.49, times the heat capacity, 1.53 J/(K cm³), over three times the bulk modulus, 47.5 GPa by Reuss's bound, all at the volume that zero-point motion gives at 0 K. The first two multiply to the thermal pressure coefficient, by which the pressure rises at fixed volume: 19.15 MPa/K. The full quasi-harmonic approximation, which lets the crystal soften as it swells, runs away by 300 K. Here the full approximation takes each frequency as a straight line in the strain. In our test on seven cubic crystals, a fifth to a third of its rise over the first-order value came from that simplification.", "The lowest third of the modes, at 67 cm⁻¹ on average and with 41% of their kinetic energy on Sr, have a Grüneisen parameter of 33.19, and add 124 × 10⁻⁶/K to the mean coefficient. For the middle third (123 cm⁻¹, 54% on Sr) those are 1.71 and 6.3, and for the highest (281 cm⁻¹, 59% on Al) 1.20 and 3.9. Each parameter may be off by 0.4 or more. The electrons add 0.1 × 10⁻⁶/K to the mean coefficient. No mode at these wavevectors has a negative Grüneisen parameter.", "If the cell were held, the thermal pressure would grow by −10.20 across c and 42.48 along c, in MPa/K. The compliances that turn that into strain, at the volume of 0 K, are S₁₁ + S₁₂ = 6.42, S₁₃ = −1.76 and S₃₃ = 15.3 per TPa.", "Zero-point motion changes the static crystal's volume by +0.64%, and warming to 300 K by a further +12.31%, which makes 28.77 Å³ per atom. That takes the bulk modulus from the static crystal's 48.6 GPa to 11.9. The heat capacity at 300 K is 23.7 J/(K·mol of atoms) at constant volume, and 59.4 at constant pressure. Of each, 0.3 is the electrons'.", "The calculated modes' frequencies follow, in cm⁻¹ at the volume of 0 K, with each one's Grüneisen parameter under an even pressure in brackets. At q = (1/4, 0, 1/4), which stands for 50.0% of the zone: 5 (190), 71 (0.68), 79 (1.49), 107 (2.10), 119 (1.65), 138 (1.58), 153 (1.54), 344 (1.03), 347 (1.08). At q = (1/4, 1/4, 1/4), which stands for 50.0% of the zone: 60 (2.73), 84 (0.91), 102 (1.72), 110 (1.87), 126 (1.87), 136 (1.16), 180 (1.21), 323 (1.12), 341 (1.14).", "In DFT the crystal has no imaginary mode at the wavevectors that were calculated for these numbers, at the volume that it has at rest. The electrons are smeared by 0.25 eV, which can hide an instability that comes from states near the Fermi level. But in the learned potentials PET-OMAD, PET-MAD and PET-OMat, which relax the structure in place of DFT, the crystal has imaginary modes of 177i, 45i and 31i cm⁻¹ at rest or under a slight strain. None of the distortions that DFT tried, which a separate search in learned potentials chose and which were frozen in with nothing relaxed, lowers its energy by as much as 0.3 meV per atom. If it has a very soft mode after all, so few wavevectors miss what that adds. In a metal the axes are much less sure than their mean. Left out are defects, melting and other changes of phase, and any anharmonicity beyond the modes' shift with strain.", "Its harmonic spectrum, by frozen waves, leaves it unsettled whether any mode is imaginary. The lowest came out at 32i cm⁻¹ at q = (1/8, 1/8, 3/8)."]}, "run_times": {"this_property": ["The learned potential PET-OMAD, relaxation, and quasi-harmonic phonons in supercells (3-atom unit cell): 44 s on 4 vCPUs (Intel Xeon).", "The learned potential PET-MAD, relaxation, and quasi-harmonic phonons in supercells (3-atom unit cell): 47 s on 4 vCPUs (Intel Xeon).", "The learned potential PET-OMat, relaxation, and quasi-harmonic phonons in supercells (3-atom unit cell): 42 s on 4 vCPUs (Intel Xeon).", "The learned potential PET-MAD, search for soft phonons and shears in small supercells, with nothing relaxed (3-atom unit cell, 17 irreducible q-points): 34 s on 4 vCPUs (Intel Xeon).", "The learned potential PET-OMat, search for soft phonons and shears in small supercells, with nothing relaxed (3-atom unit cell, 17 irreducible q-points): 26 s on 4 vCPUs (Intel Xeon).", "r²SCAN single point, 15 runs: from 14 s (6 atoms, 864 k-points) to 32 s (3 atoms, 3,584 k-points) on 4 vCPUs, summing to 5.1 min.", "r²SCAN single point, 47 runs: from 9 s to 18 s (both of those: 12 atoms, 100 k-points) on 16 vCPUs (AMD EPYC), summing to 10 min.", "Together these used 3.3 vCPU-hours."]}}